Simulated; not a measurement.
{"formula": "C11H6Cl2FN", "space_group": "P-1", "property": "spin–orbit splittings at the band edges", "method": {"name": "r²SCAN with spin–orbit coupling", "program": "dft", "known_error": "In our tests on 11 semiconductors with no atom heavier than tellurium, r²SCAN's split-off energies were typically 5% under the measured ones (in Carrier and Wei, arXiv:cond-mat/0403409), while its gaps are usually too narrow, and its spin splittings have had only one test against measurement (Sakano et al., arXiv:1205.3005)."}, "notes": ["The bands, and so the gap, were made self-consistent with spin–orbit coupling, with no atom moved.", "The crystal has an inversion, which with time reversal keeps every level twofold, so no band's spins are split.", "Coordinates of k are in the reciprocal axes of the conventional cell.", "The remaining notes are on the crystal's structure and ground state.", "In a crystal of molecules, the gap in r²SCAN+rVV10 was typically 35 to 45% narrower than by G₀W₀ in our tests."], "values": {"r²SCAN_gap_without_the_coupling_eV": 3.48, "r²SCAN_gap_with_the_coupling_eV": 3.48, "valence_top_at": "zone-boundary point k = (0, 0, 0.5)", "conduction_bottom_at": "zone-boundary point k = (0.5, 0, −0.5)", "valence_spin_splitting_meV": 0, "valence_spin_splitting_coefficient_α_eV_Å": 0, "conduction_spin_splitting_meV": 0, "conduction_spin_splitting_coefficient_α_eV_Å": 0}, "structure": {"cell": {"a": 3.716, "b": 11.001, "c": 11.929, "alpha": 102.2, "beta": 95.8, "gamma": 91.03}, "sites": [["C", "2i", 0.0762, 0.0543, 0.3115], ["C", "2i", 0.0779, 0.8263, 0.2123], ["C", "2i", 0.0886, 0.4295, 0.8123], ["C", "2i", 0.0832, 0.6396, 0.291], ["C", "2i", 0.0901, 0.2456, 0.8913], ["C", "2i", 0.1409, 0.178, 0.3088], ["C", "2i", 0.1526, 0.96, 0.2191], ["C", "2i", 0.1704, 0.3714, 0.9036], ["C", "2i", 0.1695, 0.7662, 0.3032], ["C", "2i", 0.2812, 0.2004, 0.2114], ["C", "2i", 0.2889, 0.997, 0.1263], ["H", "2i", 0.0412, 0.9686, 0.6158], ["H", "2i", 0.0837, 0.2538, 0.3781], ["H", "2i", 0.1542, 0.5273, 0.8194], ["H", "2i", 0.165, 0.2008, 0.9625], ["H", "2i", 0.3003, 0.4241, 0.9852], ["H", "2i", 0.3517, 0.9285, 0.0518], ["N", "2i", 0.3535, 0.116, 0.1226], ["Cl", "2i", 0.1899, 0.5665, 0.4038], ["Cl", "2i", 0.4026, 0.8462, 0.4311], ["F", "2i", 0.3519, 0.3187, 0.2043]], "relaxed_in": "r²SCAN+rVV10", "starting_structure": "a measured one from the Crystallography Open Database"}, "ground_state": {"method": "r²SCAN+rVV10", "program": "dft", "energy_above_hull_meV_per_atom": 305, "magnetic_order": "none"}, "notes_on_the_results": {"notes": ["Without the coupling, neither edge is a threefold level that lies clear of the other bands, so no split-off energy is given.", "The remaining notes are on the crystal's structure and ground state.", "Its volume ends 7% smaller than in the measured structure from which it began. The calculation leaves out thermal and zero-point expansion."]}, "run_times": {"this_property": ["r²SCAN single point, 2 runs (42 atoms): 6 s (20 k-points) and 13 s (90 k-points) on 16 vCPUs (AMD EPYC).", "r²SCAN single point with band energies, 2 runs (42 atoms, 20 k-points): 9 s (bands at 36 k-points) and 17 s (bands at 88 k-points) on 16 vCPUs (AMD EPYC).", "r²SCAN+SOC single point with band energies (42 atoms, 20 k-points, with a search for the band edges over many further k-points): 24 s on 16 vCPUs (AMD EPYC).", "Together these used 18 vCPU-minutes."]}}